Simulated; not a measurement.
{"formula": "RbCuZrSe3", "space_group": "Cmcm", "property": "each d shell's own U and V, and the gap and moments with them", "method": {"name": "linear response for U and V, starting from the crystal as relaxed in r²SCAN+rVV10", "program": "dft", "settings": {"element": "Zr"}, "run_in": "PBEsol+U+V", "as_run": ["The DFT code calculated U and V by linear response in PBEsol, without spin and with no atom moved, and repeated that until they were self-consistent."], "by_quantity": ["band gap: PBEsol with its own U and V"], "in_general": "U, the repulsion within a d shell, and V, that with the ligands' p shells, come from their occupations' response to shifted levels, self-consistently in PBEsol, on the ground state's structure and magnetic order. A U belongs to its functional and orbitals, here the 2+ ions'. Gaps missed measured ones by 0.7 eV on average. A 3d oxide's valence top can be falsely O p, as in LiCoO₂. The DFT code calculates the states, their responses and each U and V. Our own scripts take means, gaps and orbitals' shares from its outputs, and the middle of any V that it gives only as a range.", "caveats": ["U and V are calculated, but the orbitals on which they act were chosen here partly for giving gaps nearer to some measured ones, perhaps including this crystal's."]}, "notes": ["The DFT code calculated U and V by linear response in PBEsol, without spin and with no atom moved, and repeated that until they were self-consistent.", "The d shell is full on Cu, which gets no U, since a full shell barely responds."], "structure": {"cell": {"a": 3.891, "b": 15.067, "c": 10.187}, "sites": [["Rb", "4c", 0, 0.2543, 0.25], ["Cu", "4c", 0, 0.5346, 0.25], ["Zr", "4a", 0, 0, 0], ["Se", "4c", 0, 0.9374, 0.25], ["Se", "8f", 0, 0.3791, 0.5518]], "relaxed_in": "r²SCAN+rVV10", "starting_structure": "a calculated one from the Alexandria database"}, "values": {"mean_U_by_linear_response_in_eV": 3.1, "mean_V_to_the_ligands_by_linear_response_in_eV": 0.38, "band_gap_by_PBEsol+U+V_in_eV": 0.77, "largest_moment_of_an_atom_by_PBEsol+U+V_in_μB": 0, "d_share_of_the_valence-band_top_by_PBEsol+U+V_in_%": 30}, "notes_on_the_results": {"notes": ["U: Zr 3.10 eV. V: Zr–Se 0.38 eV at 2.72 Å.", "Raising the d levels of one Zr atom drives electrons out of its shell at 0.600 per eV with the potential held, and at 0.219 once the other electrons have responded. U is roughly the difference of those two rates' reciprocals.", "Occupations of the natural d orbitals, out of 1: Zr, 2.29 electrons, 0.34, 0.32, 0.20, 0.16, 0.13 of each spin.", "Band gap: U and V give 0.77 eV, the same U alone gives 0.69 eV, and plain PBEsol gives 0.20 eV.", "Within 0.3 eV of the k-mesh's band edges, the valence band is 69% Se p and 30% Cu d, and the conduction band 81% Zr d and 6% Se p. Here d is counted on the 2+ ions' orbitals."]}, "run_times": {"this_calculation": ["PBEsol+U+V self-consistent Hubbard parameters by DFPT with ground states and bands (12 atoms, 10 k-points, 10-point q-mesh): 2.6 min on 16 vCPUs (AMD EPYC)."]}}